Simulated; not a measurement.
{"formula": "Zr9Mo4Ir", "space_group": "P6_3/mmc", "property": "electric field gradients and quadrupole couplings", "method": {"name": "r²SCAN", "program": "dft", "known_error": "These runs use's own PAW data, which differ from the ground state's."}, "notes": ["The gradients are for atoms at rest. Vzz is the tensor's principal value of largest size. A coupling is the size of eQVzz/h, for the isotope's tabulated quadrupole moment Q (Stone, IAEA, INDC(NDS)-0833, 2021). A site's number counts its element's sites in the structure's order.", "Spin–orbit coupling is left out, which can move the gradients at and beside Ir. In our tests it moved some heavy elements' by next to nothing, and Bi's in Bi₂Se₃ by over half."], "values": {"sites": {"Zr1": {"Vzz_1e21_V_per_m2": -8.54, "asymmetry": 0.51, "isotope": "91Zr", "quadrupole_coupling_size_MHz": 36.4, "highest_NQR_line_MHz": 10.4}, "Zr2": {"Vzz_1e21_V_per_m2": -5.29, "asymmetry": 0.49, "isotope": "91Zr", "quadrupole_coupling_size_MHz": 22.5, "highest_NQR_line_MHz": 6.48}, "Mo1": {"Vzz_1e21_V_per_m2": 8.57, "asymmetry": 0.0, "isotope": "95Mo", "quadrupole_coupling_size_MHz": 4.56, "highest_NQR_line_MHz": 1.37}, "Mo2": {"Vzz_1e21_V_per_m2": 3.96, "asymmetry": 0.54, "isotope": "95Mo", "quadrupole_coupling_size_MHz": 2.1, "highest_NQR_line_MHz": 0.6}, "Ir": {"Vzz_1e21_V_per_m2": 35.9, "asymmetry": 0.0, "Vzz_axis": "along c", "isotope": "191Ir", "quadrupole_coupling_size_MHz": 709, "highest_NQR_line_MHz": 354}}}, "structure": {"cell": {"a": 8.873, "c": 8.466}, "sites": [["Zr", "6h", 0.5427, 0.0854, 0.25], ["Zr", "12k", 0.1978, 0.3956, 0.0542], ["Mo", "2a", 0, 0, 0], ["Mo", "6h", 0.8909, 0.7818, 0.25], ["Ir", "2c", "1/3", "2/3", 0.25]], "relaxed_in": "r²SCAN", "starting_structure": "a guess, made by putting other elements into another crystal's structure, and relaxing or resizing it with learned potentials"}, "ground_state": {"method": "r²SCAN", "program": "dft", "energy_above_hull_meV_per_atom": 19, "magnetic_order": "none"}, "notes_on_the_results": {"notes": ["By Löwdin's projections in the DFT code, Ir's d orbitals hold 8.02 electrons, and dxy + dx²−y² − (dxz + dyz)/2 − dz² is −0.05, with z along the axis of Vzz. These counts move charge from anions to cations, so they compare only between sites with like neighbours, and to about 0.03 electron. A positive imbalance makes Vzz more positive, but uneven p orbitals, which aren't counted, often outweigh it.", "The gradient at Ir is less sure than the known error says.", "At Zr1, Zr2, Mo1 and Mo2, a coarser mesh of k-points may change the gradient by up to a quarter, or by 0.04 × 10²¹ V/m² where it is small."]}, "run_times": {"this_property": ["r²SCAN single point with electric field gradients (28 atoms, 6×6×6 k-mesh): 2.2 min on 4 vCPUs (Intel Xeon).", "r²SCAN single point with electric field gradients on a coarser k-mesh as a check (28 atoms, 5×5×5 k-mesh): 94 s on 4 vCPUs (Intel Xeon).", "r²SCAN single point (28 atoms, 6×6×6 k-mesh): 66 s on 16 vCPUs (Intel Xeon).", "Together these used 33 vCPU-minutes."]}}